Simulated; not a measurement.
{"formula": "WNiP2", "space_group": "P6_3/mmc", "property": "plasma frequency and Fermi velocity", "method": {"name": "r²SCAN", "program": "The DFT code and BoltzTraP2 26.3.1", "known_error": "In our tests on 28 metals, its plasma frequencies missed the measured ones by 13% in the median and were mostly too high, most of all in the magnets Fe and FeSn, at 1.7 and 2.6 times the measured."}, "notes": ["BoltzTraP2 interpolated the bands from 1029 irreducible k-points. The sums over the Fermi surface are at 300 K, without spin–orbit coupling. The plasma frequency is Drude's, unscreened. All electrons are taken to have one mean free path λ, which isn't calculated. Correlations that make electrons heavier are left out."], "caution": "The crystal's structure or ground state is in some doubt; see the notes after the results.", "structure": {"cell": {"a": 3.334, "c": 11.163}, "sites": [["W", "2b", 0, 0, 0.25], ["Ni", "2a", 0, 0, 0], ["P", "4f", "1/3", "2/3", 0.1129]], "relaxed_in": "r²SCAN", "starting_structure": "a calculated one from the Materials Project"}, "values": {"plasma_frequency_eV": 3.5, "rms_fermi_velocity_1e5_m_per_s": 5.18, "resistivity_times_mean_free_path_1e-16_ohm_m2": 21.1, "lowest_plasma_frequency_eV": 3.42, "highest_plasma_frequency_eV": 3.65, "resistivity_times_mean_free_path_along_best_axis_1e-16_ohm_m2": 20.0, "resistivity_times_mean_free_path_along_worst_axis_1e-16_ohm_m2": 21.8}, "ground_state": {"method": "r²SCAN", "program": "dft", "energy_above_hull_meV_per_atom": 0, "magnetic_order": "none"}, "notes_on_the_results": {"notes": ["The plasma frequency is 3.42 eV in the ab plane and 3.65 along c, with a root mean square of 3.50.", "The resistivity times λ is 21.8 × 10⁻¹⁶ Ω m² in the ab plane and 20.0 along c, with a harmonic mean of 21.1.", "The remaining notes are on the crystal's structure and ground state.", "Learned potentials relaxed some other structures of this formula and put them higher, and DFT didn't calculate them, so one may still be lower."]}, "run_times": {"this_property": ["r²SCAN single point with band energies, 2 runs (8 atoms, 576 k-points): 7 s (bands at 72 k-points) and 10 s (bands at 176 k-points) on 4 vCPUs (AMD EPYC).", "r²SCAN single point with band energies, 5 runs (8 atoms, 576 k-points): from 5 s (bands at 320 k-points) to 13 s (bands at 1,029 k-points) on 16 vCPUs, summing to 42 s.", "BoltzTraP2, band interpolation and Boltzmann transport, 4 runs (8 atoms, 4 bands): from 5 s (72 irreducible k-points) to 15 s (1,029 irreducible k-points) on 4 vCPUs (Intel Xeon), summing to 31 s.", "Together these used 14 vCPU-minutes."]}}